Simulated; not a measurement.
{"property": "core-level binding energies and their shifts (XPS)", "surface": "bare Al(111)", "species": "GaMe3 (trimethylgallium), after a reaction on the surface. It is split into C2H6Ga (bonded to the surface's Al) and CH3 (bonded to the surface's Al). Within the adsorbate 1 Ga–C bond opened.", "structure_from": "r²SCAN+rVV10 in our DFT code relaxed it, after a search with a learned potential. That search was for the whole adsorbate and met this product on the way, so other products may lie lower, and the barrier to it wasn't calculated. In that functional it lies at -0.66 eV from the clean slab and the free adsorbate.", "series": ["Core levels of the products of the adsorption of the compounds MMe3 on bare Al(111), changing the central atom M", "Core levels of the products of the adsorption of GaMe3 on the close-packed faces of bare metals, changing the metal"], "slab": "The slab was cut from the bulk crystal, with 4 atomic layers. The lowest 2 are held at the bulk's places. Here its cell has 64 Al, Ga, 3 C and 9 H in all, on 1.10 nm², which makes 0.91 of the added species per nm².", "definition": "A binding energy is the energy that takes one electron out of that atom's core shell, with the other electrons relaxed and the nuclei held, as in the main line of an X-ray photoelectron spectrum (XPS). It counts from the Fermi level. For a shift from a gas, the clean face's work function is added. A shift is this line less the other, so that a positive one is a higher binding energy. Its initial-state part is the change in the depth of the shell's Kohn–Sham level without a hole, and its final-state part is the rest, which is negative where the hole is better screened. Satellites, multiplets and vibrations are left out.", "method": "Plane-wave PAW DFT in VASP 6.6.1, in r²SCAN, RPBE and PBEsol, all on that one structure, with a cutoff of 450 eV, real-space projectors, Gaussian smearing of 0.15 eV, a Γ-centred 3×3 mesh, and the Coulomb kernel cut off across the vacuum. The PAW files are Al_GW, Ga_d, C and H. Each energy is the difference of two self-consistent total energies, with and without the hole (ΔSCF). The hole is spherical and has no spin, and the rest of the core is frozen. The runs have no spin. The electron goes to the Fermi level. Our own classical correction, for a charge and its mirror image with the calculated dipole, takes out the repulsion of the hole's periodic images. Charges are Bader's, from critic2, and count the hole's own. They're only a rough guide to a shift, since a hole makes its atom's basin swell, and the border between two atoms of one element moves easily. So a species' gain of Bader electrons overstates what the hole draws from the slab, most of all where its atom is bonded to the surface. A bond here is a distance within about 0.4 Å of the sum of two covalent radii.", "scale": "The calculation gives only differences, so each functional is made to match one measured line of each element, which no shift depends on: Ga 2p3/2 at 1116.4 eV from the Fermi level in gallium (as given by the X-Ray Data Booklet); C 1s at 290.84 eV in CH4 gas (as given by Wang and Chong, 2025); Al 2p3/2 at 72.7 eV from the Fermi level in aluminium (as given by Preobrajenski et al., 2021).", "known_errors": "Our lab check was on faces of metals, clean and with atoms or small molecules. r²SCAN missed 19 measured shifts of the substrate's own top atoms by 0.07 eV on average, or 20% of their mean size (RPBE by 0.06 eV and PBEsol by 0.06 eV), and by 0.1 at most, and had the right sign in 15 of the 15 of 0.2 eV or more. It missed 34 binding energies by 0.20 eV on average, or 0.05% (RPBE by 0.26 eV and PBEsol by 0.27 eV), and by 0.7 at most. In a change of those from one species or surface to another it missed by 0.29 eV, or 23% of the changes' mean size. That met our own marks. It had no case like this one, with such a species on this sort of substrate, so these values' errors may be larger. The scale of Ga is set in a metallic crystal, and carries over to other materials less well. On such scales r²SCAN's binding energies of gases were off from measurements by -0.1 to +0.1 eV for Sn, -1.2 to -0.3 eV for Ti, -1.1 to -0.3 eV for Cr, +0.3 to +0.4 eV for Fe and +0.2 to +0.9 eV for Co (at most 0.3%), and no other element was tested. A distance between such a line and another element's has that error too, and shifts between like compounds should be surer. On the molecules by which we chose the PAW files, r²SCAN's shifts differed on average from those of all-electron PySCF, whose whole core relaxes, by 0.04 eV for Ga (2%; 4 molecules; 0.29 eV in the final-state part alone), 0.05 eV for C (1%; 10 molecules; 0.03 eV in the final-state part alone) and 0.15 eV for Al (6%; 6 molecules; 0.09 eV in the final-state part alone). In tests on Al, Cu or Ru, a line moved by 0.02 eV on average and 0.07 at most with the holes twice as far apart, at the same coverage (6 holes, in PBEsol); by 0.01 eV on average and 0.02 at most with a finer k-mesh (6 holes, in PBEsol); by 0.04 eV on average and 0.14 at most with a cutoff of 600 eV and exact projectors (6 holes, in r²SCAN). At the top of a tall species the holes' distance moved one by 0.11 eV. No thicker slab of a metal was tested. No shift of a surface species from a free molecule was checked against measurements, and such a one also has the error of the face's vacuum level. The lines are for this coverage, and include the field of the species in the other cells. In three PBEsol tests outside metals, a quarter of the coverage moved a line by 0.14 to 0.37 eV, or 14 to 27% of the species' change to the vacuum level. A line also depends on its structure: bonds 0.02 Å shorter moved one molecule's Hf 4f by 0.22 eV.", "substrate": {"about": "Its own lines are of a hole in a supercell of 64 atoms of the bulk crystal, at the slab's calculated lattice. The scales' crystals have lattices of their own, so even a pure metal's line can differ a little from the one that sets its scale.", "binding_energy_eV": {"Al 2p3/2": {"r²SCAN": 72.65, "RPBE": 72.64, "PBEsol": 72.64}}, "clean_face's_work_function_eV": {"r²SCAN": 4.07, "RPBE": 3.97, "PBEsol": 4.1}, "work_function_with_the_species_in_r²SCAN_eV": 4.15}, "lines": [{"line": "Ga 2p3/2", "atom": "Ga1", "which_is": "Ga in C2H6Ga, bonded to 2 C, and to 2 Al of the surface", "atoms_like_it_with_itself": 1, "bond_lengths_ang": {"C": [1.99, 1.99], "surface Al": [2.66, 2.79]}, "height_over_the_clean_face's_outermost_heavy_atom_ang": 2.3, "binding_energy_eV": {"r²SCAN": 1116.19, "RPBE": 1116.19, "PBEsol": 1116.19}, "shifts": [{"from": "free GaMe3's Ga bonded to 3 C", "eV": {"r²SCAN": -2.89, "RPBE": -2.86, "PBEsol": -2.79}, "initial-state_part_in_r²SCAN_eV": 0.48, "final-state_part_in_r²SCAN_eV": -3.37}], "in_r²SCAN": {"bader_charge_without_and_with_the_hole_e": [0.36, 0.07], "species'_gain_of_bader_electrons_with_the_hole": 1.21, "correction_for_the_hole's_images_already_included_eV": 0.0}}, {"line": "C 1s", "atom": "C2", "which_is": "C in CH3, bonded to 3 H, and to Al of the surface", "atoms_like_it_with_itself": 1, "bond_lengths_ang": {"H": [1.09, 1.09, 1.09], "surface Al": [2.0]}, "height_over_the_clean_face's_outermost_heavy_atom_ang": 2.7, "binding_energy_eV": {"r²SCAN": 283.05, "RPBE": 283.12, "PBEsol": 283.19}, "shifts": [{"from": "free GaMe3's C bonded to 3 H and Ga", "eV": {"r²SCAN": -2.45, "RPBE": -2.47, "PBEsol": -2.38}, "initial-state_part_in_r²SCAN_eV": -0.04, "final-state_part_in_r²SCAN_eV": -2.41}], "in_r²SCAN": {"bader_charge_without_and_with_the_hole_e": [-0.74, -1.35], "species'_gain_of_bader_electrons_with_the_hole": 0.5, "correction_for_the_hole's_images_already_included_eV": -0.04}}, {"line": "C 1s", "atom": "C3", "which_is": "C in C2H6Ga, bonded to 3 H and Ga", "atoms_like_it_with_itself": 2, "bond_lengths_ang": {"H": [1.09, 1.09, 1.09], "Ga": [1.99]}, "height_over_the_clean_face's_outermost_heavy_atom_ang": 3.4, "binding_energy_eV": {"r²SCAN": 283.4, "RPBE": 283.48, "PBEsol": 283.53}, "shifts": [{"from": "free GaMe3's C bonded to 3 H and Ga", "eV": {"r²SCAN": -2.1, "RPBE": -2.12, "PBEsol": -2.04}, "initial-state_part_in_r²SCAN_eV": 0.31, "final-state_part_in_r²SCAN_eV": -2.41}], "in_r²SCAN": {"bader_charge_without_and_with_the_hole_e": [-0.4, -1.2], "species'_gain_of_bader_electrons_with_the_hole": 0.7, "correction_for_the_hole's_images_already_included_eV": -0.07}}, {"line": "Al 2p3/2", "atom": "Al4", "which_is": "surface Al bonded to 9 Al, and to Ga of the species", "atoms_like_it_with_itself": 2, "bond_lengths_ang": {"Al": "2.78 to 2.91", "species Ga": [2.66]}, "height_over_the_clean_face's_outermost_heavy_atom_ang": 0.1, "binding_energy_eV": {"r²SCAN": 72.49, "RPBE": 72.53, "PBEsol": 72.56}, "shifts": [{"from": "the substrate's own line", "eV": {"r²SCAN": -0.16, "RPBE": -0.11, "PBEsol": -0.08}, "initial-state_part_in_r²SCAN_eV": -0.12, "final-state_part_in_r²SCAN_eV": -0.04}], "in_r²SCAN": {"bader_charge_without_and_with_the_hole_e": [0.22, -1.26], "range_of_the_like_atoms'_initial-state_shifts_from_this_one_eV": [0.0, 0.14], "correction_for_the_hole's_images_already_included_eV": 0.0}}, {"line": "Al 2p3/2", "atom": "Al5", "which_is": "surface Al bonded to 6 Al, and to C of the species", "atoms_like_it_with_itself": 1, "bond_lengths_ang": {"Al": [2.85, 2.86, 2.87, 2.89, 2.91, 2.91], "species C": [2.0]}, "height_over_the_clean_face's_outermost_heavy_atom_ang": 0.7, "binding_energy_eV": {"r²SCAN": 72.54, "RPBE": 72.59, "PBEsol": 72.6}, "shifts": [{"from": "the substrate's own line", "eV": {"r²SCAN": -0.11, "RPBE": -0.06, "PBEsol": -0.04}, "initial-state_part_in_r²SCAN_eV": -0.19, "final-state_part_in_r²SCAN_eV": 0.08}], "in_r²SCAN": {"bader_charge_without_and_with_the_hole_e": [1.01, -0.24], "correction_for_the_hole's_images_already_included_eV": 0.0}}], "agreement_of_the_functionals": {"shifts_whose_sign_they_agree_on": 3, "shifts_whose_sign_they_disagree_on": 0, "other_shifts_within_0.1_eV_of_zero_in_one_or_more": 2, "their_mean_span": "0.08 eV, or 5% of the shifts' mean size"}, "clean_face's_top_atoms'_binding_energies_in_r²SCAN_eV": ["Al bonded to 9 Al, 0.0 Å deep: 72.58", "Al bonded to 12 Al, 2.3 Å deep: 72.63"], "structure": {"about": "In Å, with z along the outward normal. The atoms with lines are numbered, and the rest of the species and the slab's nearest atoms follow.", "cell_ang": [[11.281, 0.0, 0.0], [-5.641, 9.77, 0.0], [0.0, 0.0, 22.0]], "atoms": ["Ga1 0.00 0.00 0.00", "C2 3.06 -1.82 0.37", "C3 0.69 1.47 1.15", "Al4 -1.38 0.75 -2.15", "Al5 2.90 -1.72 -1.63", "C -0.56 -1.57 1.09", "H 0.06 -1.59 1.98", "H -0.49 -2.54 0.59", "H -1.60 -1.41 1.38", "H -0.07 1.66 1.91", "H 0.90 2.39 0.62", "H 1.59 1.12 1.65", "H 2.28 -2.46 0.79", "H 4.03 -2.24 0.65", "H 2.97 -0.83 0.82", "Al -2.75 3.17 -2.26", "Al -4.16 0.72 -2.26", "Al 1.53 0.71 -2.23", "Al -2.74 -1.72 -2.28", "Al 0.07 3.17 -2.30", "Al 0.11 -1.73 -2.25", "Al -2.71 1.52 -4.56", "Al 4.31 0.70 -2.30", "Al 1.50 -4.15 -2.30", "Al -1.30 -0.89 -4.54", "Al 0.08 1.50 -4.54", "Al 4.32 -4.16 -2.32", "Al 5.73 -1.73 -2.32", "Al 1.53 -0.93 -4.52", "Al 2.92 -3.32 -4.58", "Al 4.30 -0.94 -4.59", "Al -1.33 -4.16 -2.28"]}, "run_times": ["the ground state of a slab in VASP, in PBEsol and then RPBE and then r²SCAN (77 atoms): 457 s on 16 vCPUs (Intel Xeon).", "a core hole of a slab in VASP, in PBEsol and then RPBE and then r²SCAN, 5 runs (77 atoms): 348 to 587 s each on 16 vCPUs (AMD EPYC, Intel Xeon)."]}